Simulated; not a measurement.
{"material": "Pm-3m YAg(110) on Pbcn Mo₂C(010)", "family": "joints between two conductors", "design": {"substrate": "Mo2C", "film": "YAg", "fit": 1}, "method": "One abrupt interface between two stoichiometric slabs in vacuum, at 0 K, with the film strained to the substrate. Indices are on the axes of each space group's standard setting. Each crystal was relaxed beforehand in r²SCAN+rVV10 in VASP. The learned potential PET-MAD ranked its faces and endings, and with D3 chose the arrangement, and but for magnetic metals and some other magnets set the film's thinning and inner displacements and each slab's far face, which DFT holds as they are. r²SCAN+rVV10 in our DFT code (PAW, 480 eV, dipole correction) relaxed up to 6 Å on each side of the interface, and the same atoms of each slab alone, for up to three pairs of endings. The values are those of the pair with the highest work of separation less the cost of its two cuts, which is the potential's less what the bare slabs gain in DFT.", "check_against_measurements": {"summary": "The works were compared with published values for 30 pairs. The 6 pairs of solid elements, whose values rest on estimated surface energies, were 0.27 J/m² off (root mean square), but the 24 of a metal on a carbide, nitride or boride, mostly measured as liquid drops and then raised by 28% (the median by which the solid metals' calculated surface energies exceed their liquids' measured surface tensions), were 1.3 J/m² too high on average, and their differences hardly beat predicting none (1.15 against 1.26 J/m²). The work functions of 41 faces, nearly all of elements, were 0.31 eV off, and 0.11 eV too low on average. Works between other compounds, and the distance, are unchecked. About a fifth of the library was added after this comparison: most of its magnets, ordered alloys and semimetals, every crystal of over 24 atoms, and those with Pr, Nd or a noble gas.", "properties": {"work of separation": {"bar": "missed, with an error in a change of 1.18 J/m², against a bar of 0.45 and 1.44 for predicting no change", "least_change_taken_as_resolved": "1.45 J/m²"}, "contact potential": {"bar": "missed, with an error in a change of 0.41 eV, against a bar of 0.30 and 0.82 for predicting no change", "least_change_taken_as_resolved": "0.45 eV"}}}, "warnings": ["Nothing tests how far the two crystals would react in time, or whether this interface could be grown. Other faces, endings or oxygen contents can give very different values."], "substrate": {"formula": "Mo2C", "space_group": "Pbcn", "lattice_lengths_A": [4.721, 6.046, 5.207], "face": "(010)", "cells_in_the_ending": 1, "outer_planes_before_relaxing": "Mo₂C, Mo₂C at 1.5 Å", "on_the_relaxed_bare_face": "each element's outermost atom lies at a depth of 0.0 Å for C and 0.2 Å for Mo", "bare_work_function_eV": 4.42}, "film": {"formula": "YAg", "space_group": "Pm-3m", "lattice_lengths_A": [3.61, 3.61, 3.61], "face": "(110)", "cells_in_the_ending": 1, "outer_planes_before_relaxing": "YAg, YAg at 2.6 Å", "on_the_relaxed_bare_face": "each element's outermost atom lies at a depth of 0.0 Å for Y and 0.2 Å for Ag", "note": "The lattice lengths are the unstrained crystal's, and the bare levels the strained film's.", "bare_work_function_eV": 3.44}, "fit": "4 cells of YAg(110) on 3 of Mo₂C(010), with [1-10] along [001], in 73.7 Å² and 112 atoms; the film is strained by +2.0% and −1.9% in the plane and +0.3% along its normal", "values": {"work_of_separation_J_per_m2": 3.71, "shortest_distance_across_A": 2.31, "contact_potential_eV": -0.99}, "standard_errors": {"work_of_separation_J_per_m2": 0.07, "contact_potential_eV": 0.11, "shortest_distance_across_A": 0.01}, "definitions": {"work_of_separation_J_per_m2": "The energy to part the interface into two relaxed slabs, with the film still strained.", "shortest_distance_across_A": "The shortest distance between an atom of the substrate and one of the film.", "contact_potential_eV": "The film's work function less the substrate's, on the bare faces that join.", "standard_errors": "Rough allowances for tied endings, a field in a slab, charge in r²SCAN's bands or a semimetal's gap on the k-mesh. They aren't statistical, and leave out the method's own error."}, "search": ["the learned potential PET-MAD, with D3's dispersion, relaxed 32 placings of 2 pairs of endings, and has a work of separation of 3.56 J/m² for this one", "Mo₂C ends, before relaxing and in one cell of its face, in Mo₂C, Mo₂C at 1.5 Å", "YAg ends, before relaxing and in one cell of its face, in YAg, YAg at 2.6 Å"], "other_endings": ["in the same DFT with Mo₂C ending in another arrangement of the same planes, which ranks 0.11 J/m² behind: contact potential −0.77 eV and work of separation 3.57 J/m², with a bare work function of 4.20 eV for Mo₂C and Y–C nearest across (its joined cell's furthest atom, of Y, moved 0.54 Å)", "another pair of endings ties with the first, in this ranking or in the potential's alone, so its values could have come first"], "bonding": "shortest distance across 2.31 Å (Y–C, the film's atom first); contacts within 1.17 times their covalent radii and 0.7 Å of both atoms' shortest: Y–C 6.8 per nm² at 2.31–2.78 Å, Ag–Mo 10.8 per nm² at 2.78–3.08 Å, Y–Mo 4.1 per nm² at 2.92–3.04 Å", "structure": {"cell_A": [[0.0, 5.207, 0.0], [-14.163, 0.0, 0.0], [0.0, 0.0, 36.0]], "symbols": "Mo Mo C C Mo Mo Mo Mo C C Mo Mo Mo Mo C C Mo Mo Mo Mo C C Mo Mo Mo Mo C C Mo Mo Mo Mo C C Mo Mo Mo Mo C C Mo Mo Mo Mo C C Mo Mo Mo Mo C C Mo Mo Mo Mo C C Mo Mo Mo Mo C C Mo Mo Mo Mo C C Mo Mo Y Ag Y Ag Y Ag Y Ag Y Ag Y Ag Y Ag Y Ag Y Ag Y Ag Y Ag Y Ag Y Ag Y Ag Y Ag Y Ag Y Ag Y Ag Y Ag Y Ag", "substrate_atoms": 72, "positions_from_the_learned_potential_A": [[-8.05, 4.79, 6.73], [-6.1, 3.02, 6.73], [-7.08, 1.3, 6.51], [-9.44, 3.91, 8.04], [-8.23, 2.19, 8.11], [-5.93, 0.41, 8.1], [-5.92, 3.01, 9.56], [-8.25, 4.8, 9.56], [-9.44, 1.3, 9.59], [-7.08, 3.9, 11.1], [-5.88, 0.41, 11.1], [-8.29, 2.19, 11.11], [-8.28, 4.8, 12.57], [-5.88, 3.02, 12.58], [-7.07, 1.3, 12.57], [-9.44, 3.9, 14.06], [-8.25, 2.18, 14.09], [-5.92, 0.42, 14.13], [-5.92, 3.07, 15.62], [-8.25, 4.74, 15.57], [-9.44, 1.3, 15.58], [-7.2, 3.93, 17.2], [-6.08, 0.5, 17.02], [-8.07, 2.07, 16.94], [-3.33, 4.79, 6.73], [-1.38, 3.02, 6.73], [-2.36, 1.3, 6.51], [-4.72, 3.91, 8.04], [-3.51, 2.19, 8.11], [-1.21, 0.41, 8.1], [-1.2, 3.01, 9.56], [-3.53, 4.8, 9.56], [-4.72, 1.3, 9.59], [-2.36, 3.9, 11.1], [-1.15, 0.41, 11.1], [-3.57, 2.19, 11.11], [-3.56, 4.8, 12.59], [-1.16, 3.02, 12.6], [-2.36, 1.3, 12.59], [-4.74, 3.9, 14.09], [-3.53, 2.19, 14.12], [-1.19, 0.42, 14.14], [-1.17, 3.05, 15.59], [-3.55, 4.77, 15.58], [-4.74, 1.31, 15.63], [-2.38, 3.91, 17.1], [-1.33, 0.45, 17.01], [-3.4, 2.16, 16.98], [-12.77, 4.79, 6.73], [-10.82, 3.02, 6.73], [-11.8, 1.3, 6.51], [-14.16, 3.91, 8.04], [-12.95, 2.19, 8.11], [-10.65, 0.41, 8.1], [-10.64, 3.01, 9.56], [-12.97, 4.8, 9.56], [-0.0, 1.3, 9.59], [-11.8, 3.9, 11.1], [-10.6, 0.41, 11.1], [-13.01, 2.19, 11.11], [-13.01, 4.79, 12.59], [-10.6, 3.01, 12.57], [-11.82, 1.3, 12.58], [-14.15, 3.91, 14.1], [-12.96, 2.18, 14.14], [-10.63, 0.42, 14.08], [-10.63, 3.06, 15.56], [-12.97, 4.74, 15.63], [-14.15, 1.3, 15.65], [-11.65, 3.86, 17.2], [-10.8, 0.52, 16.95], [-12.8, 2.12, 17.04], [-12.88, 3.86, 29.49], [-0.49, 1.26, 29.32], [-12.88, 1.26, 26.93], [-0.49, 3.86, 27.01], [-12.88, 3.87, 24.39], [-0.49, 1.26, 24.39], [-12.87, 1.35, 21.87], [-0.42, 3.86, 21.84], [-12.92, 4.35, 19.1], [-0.44, 1.56, 19.41], [-2.26, 3.86, 29.49], [-4.03, 1.26, 29.32], [-2.26, 1.26, 26.93], [-4.03, 3.86, 27.01], [-2.26, 3.87, 24.39], [-4.03, 1.26, 24.39], [-2.26, 1.25, 21.9], [-4.1, 3.89, 21.8], [-2.23, 3.82, 19.38], [-4.04, 0.97, 19.39], [-5.8, 3.86, 29.49], [-7.57, 1.26, 29.32], [-5.8, 1.26, 26.93], [-7.57, 3.86, 27.01], [-5.8, 3.87, 24.39], [-7.57, 1.26, 24.39], [-5.81, 1.2, 21.84], [-7.61, 3.87, 21.61], [-5.78, 3.46, 19.02], [-7.64, 1.13, 19.51], [-9.34, 3.86, 29.49], [-11.11, 1.26, 29.32], [-9.34, 1.26, 26.93], [-11.11, 3.86, 27.01], [-9.34, 3.87, 24.39], [-11.11, 1.26, 24.39], [-9.35, 1.26, 21.89], [-11.07, 3.86, 21.65], [-9.34, 3.97, 18.78], [-11.07, 1.57, 19.49]], "relaxed_positions_A": [[-8.05, 4.79, 6.73], [-6.1, 3.02, 6.73], [-7.08, 1.3, 6.51], [-9.44, 3.91, 8.04], [-8.23, 2.19, 8.11], [-5.93, 0.41, 8.1], [-5.92, 3.01, 9.56], [-8.25, 4.8, 9.56], [-9.44, 1.3, 9.59], [-7.08, 3.9, 11.1], [-5.88, 0.41, 11.1], [-8.29, 2.19, 11.11], [-8.27, 4.8, 12.58], [-5.88, 3.02, 12.59], [-7.07, 1.3, 12.58], [-9.44, 3.9, 14.08], [-8.23, 2.18, 14.12], [-5.94, 0.41, 14.15], [-5.91, 3.04, 15.61], [-8.24, 4.77, 15.56], [-9.44, 1.3, 15.64], [-7.19, 3.95, 17.24], [-6.08, 0.5, 17.08], [-8.04, 2.1, 16.98], [-3.33, 4.79, 6.73], [-1.38, 3.02, 6.73], [-2.36, 1.3, 6.51], [-4.72, 3.91, 8.04], [-3.51, 2.19, 8.11], [-1.21, 0.41, 8.1], [-1.2, 3.01, 9.56], [-3.53, 4.8, 9.56], [-4.72, 1.3, 9.59], [-2.36, 3.9, 11.1], [-1.15, 0.41, 11.1], [-3.57, 2.19, 11.11], [-3.55, 4.79, 12.6], [-1.17, 3.02, 12.6], [-2.36, 1.3, 12.59], [-4.73, 3.91, 14.1], [-3.52, 2.19, 14.14], [-1.2, 0.41, 14.15], [-1.18, 3.04, 15.6], [-3.53, 4.78, 15.58], [-4.73, 1.29, 15.66], [-2.38, 3.92, 17.15], [-1.34, 0.46, 17.06], [-3.38, 2.16, 17.02], [-12.77, 4.79, 6.73], [-10.82, 3.02, 6.73], [-11.8, 1.3, 6.51], [-14.16, 3.91, 8.04], [-12.95, 2.19, 8.11], [-10.65, 0.41, 8.1], [-10.64, 3.01, 9.56], [-12.97, 4.8, 9.56], [-0.0, 1.3, 9.59], [-11.8, 3.9, 11.1], [-10.6, 0.41, 11.1], [-13.01, 2.19, 11.11], [-13.0, 4.79, 12.6], [-10.61, 3.01, 12.58], [-11.81, 1.3, 12.58], [-14.15, 3.9, 14.11], [-12.94, 2.19, 14.16], [-10.65, 0.42, 14.12], [-10.64, 3.03, 15.56], [-12.97, 4.76, 15.63], [-14.15, 1.31, 15.68], [-11.65, 3.84, 17.24], [-10.84, 0.48, 16.97], [-12.79, 2.09, 17.08], [-12.89, 3.88, 29.51], [-0.5, 1.27, 29.34], [-12.89, 1.27, 26.94], [-0.5, 3.88, 27.03], [-12.89, 3.88, 24.4], [-0.5, 1.28, 24.4], [-12.87, 1.38, 21.9], [-0.42, 3.87, 21.89], [-12.96, 4.37, 19.11], [-0.41, 1.6, 19.43], [-2.27, 3.88, 29.51], [-4.04, 1.27, 29.34], [-2.27, 1.27, 26.94], [-4.04, 3.88, 27.03], [-2.27, 3.88, 24.4], [-4.04, 1.28, 24.4], [-2.27, 1.26, 21.88], [-4.12, 3.88, 21.85], [-2.26, 3.83, 19.45], [-4.11, 0.92, 19.41], [-5.81, 3.88, 29.51], [-7.58, 1.27, 29.34], [-5.81, 1.27, 26.94], [-7.58, 3.88, 27.03], [-5.81, 3.88, 24.4], [-7.58, 1.28, 24.4], [-5.82, 1.19, 21.89], [-7.61, 3.87, 21.65], [-5.77, 3.43, 19.06], [-7.62, 1.06, 19.56], [-9.35, 3.88, 29.51], [-11.12, 1.27, 29.34], [-9.35, 1.27, 26.94], [-11.12, 3.88, 27.03], [-9.35, 3.88, 24.4], [-11.12, 1.28, 24.4], [-9.35, 1.29, 21.91], [-11.08, 3.89, 21.66], [-9.36, 3.95, 18.82], [-11.09, 1.59, 19.53]], "largest_force_eV_per_A": 0.058}, "run_times": ["structure search with the learned potential PET-MAD and D3 (112 atoms): 209 s on 16 vCPUs (AMD EPYC).", "r²SCAN+rVV10 relaxation of a slab in our DFT code, 5 runs (40 to 112 atoms): 42 to 807 s each on 16 vCPUs (Intel Xeon).", "r²SCAN+rVV10 single point of a slab in our DFT code, 5 runs (40 to 112 atoms): 30 to 141 s each on 16 vCPUs (Intel Xeon)."]}